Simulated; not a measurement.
{"formula": "Y4GaN3", "space_group": "P6_3/mmc", "property": "Bader charges", "method": {"name": "r²SCAN, with Bader's analysis of the density", "program": "our DFT code", "known_error": "In our tests on over 100 crystals, our DFT code's and VASP's mean charges of an element differed by 0.01 e in the median, and by about 0.3 e at most, in perchlorates, where our DFT code's match a calculation with all the electrons."}, "notes": ["Sites are numbered by element in the order of the structure's list, and are given only where an element's atoms differ by 0.05 e or more.", "A Bader charge is not an oxidation state: in a salt it's usually smaller, and in an alloy it also counts how the atoms share the space.", "Our own script averages the atoms' charges, and gives any maximum of the density on a bond between two like atoms of a non-metal or metalloid to those atoms.", "Electrons between the atoms, as in an electride, count as an atom's unless the density has a maximum there."], "structure": {"cell": {"a": 3.484, "c": 26.175}, "sites": [["Y", "4e", 0, 0, 0.1586], ["Y", "4f", "1/3", "2/3", 0.0527], ["Ga", "2c", "1/3", "2/3", 0.25], ["N", "2a", 0, 0, 0], ["N", "4f", "1/3", "2/3", 0.6098]], "relaxed_in": "r²SCAN", "starting_structure": "a calculated one from the Open Quantum Materials Database"}, "values": {"mean_charges_e": {"Y": 1.83, "Ga": -1.34, "N": -1.99}, "charges_of_unlike_sites_e": {"Y1": 1.76, "Y2": 1.9}, "mean_basin_volumes_Å3": {"Y": 14.2, "Ga": 31.5, "N": 16.4}}, "ground_state": {"method": "r²SCAN", "program": "our DFT code", "energy_above_hull_meV_per_atom": 83, "magnetic_order": "none"}, "run_times": {"this_property": ["Our DFT code, r²SCAN single point with Bader charges (16 atoms, 392 k-points): 30 s on 4 vCPUs (AMD EPYC)."]}}